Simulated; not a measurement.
{"material": "amorphous Al₇₀Zr₂₄Si₆ oxide", "nominal_atomic_percent": {"Al": 26.42, "O": 62.26, "Si": 2.26, "Zr": 9.06}, "how_its_cells_were_made": "The learned potential PET-MAD-S 1.6 cooled 6 melts of about 98 atoms (starting temperature 3300 to 3900 K) at 72 to 87 K/ps, with its pressure corrected to DFT's, to 45% of their starting temperature, and then to 300 K in a few ps. VASP, in r²SCAN+rVV10 without spin, then relaxed each glass's atoms and volume at 0 K. Springs kept the hot anions from pairing. So fast a quench leaves more disorder than a real glass has, and the composition may really crystallise or unmix.", "cell": "Number 1 of 6. One cell's values scatter about the glass's.", "atoms_in_the_cell": {"Al": 26, "O": 61, "Si": 2, "Zr": 9}, "structure": {"method": "A learned potential's quench, last relaxed in r²SCAN+rVV10 by our DFT code.", "cubic_cell_side_angstrom": 10.419, "positions_angstrom": {"Al": [[5.7, 0.86, 5.06], [0.21, 0.11, 0.37], [5.04, 8.51, 9.4], [3.07, 3.64, 9.63], [1.02, 1.2, 3.44], [7.38, 7.95, 8.01], [5.37, 5.26, 4.82], [3.72, 0.01, 7.28], [8.2, 5.24, 3.12], [1.62, 9.2, 2.37], [3.48, 7.02, 1.25], [2.39, 3.8, 4.56], [6.33, 2.19, 2.67], [3.59, 2.19, 2.07], [7.44, 3.35, 5.57], [1.98, 9.2, 5.37], [5.89, 4.79, 1.77], [6.65, 0.67, 7.59], [1.23, 1.43, 8.06], [10.26, 3.42, 4.31], [6.56, 7.46, 1.4], [9.16, 2.71, 1.42], [9.08, 8.22, 2.94], [3.68, 7.21, 5.99], [1.4, 6.58, 3.63], [2.79, 10.21, 10.29]], "O": [[0.44, 7.93, 2.96], [7.14, 10.29, 6.02], [2.52, 3.04, 0.82], [8.29, 6.89, 3.79], [0.35, 9.38, 5.82], [2.09, 10.16, 3.88], [3.53, 7.71, 10.02], [2.25, 6.11, 2.13], [5.75, 8.92, 0.58], [3.94, 9.97, 8.97], [6.4, 4.95, 3.47], [8.79, 7.23, 8.97], [6.97, 7.19, 6.55], [4.78, 1.34, 3.39], [1.15, 3.43, 5.8], [6.79, 2.16, 4.44], [3.61, 0.58, 1.23], [8.55, 9.42, 4.14], [1.47, 0.86, 9.71], [6.66, 0.64, 1.81], [9.63, 5.31, 1.94], [7.16, 1.29, 9.2], [10.19, 1.61, 4.67], [7.33, 5.82, 1.25], [8.71, 4.15, 4.58], [0.42, 0.2, 2.14], [1.45, 5.61, 7.3], [5.24, 9.66, 4.57], [9.71, 3.64, 10.38], [9.75, 4.05, 7.6], [5.02, 6.26, 1.38], [4.63, 3.86, 8.91], [1.77, 3.17, 8.35], [8.21, 8.4, 1.35], [6.14, 8.19, 2.92], [5.05, 6.95, 4.97], [2.64, 5.24, 10.16], [9.5, 9.56, 9.83], [7.51, 4.52, 9.03], [9.13, 1.23, 0.49], [3.32, 8.46, 2.29], [8.82, 9.06, 7.43], [2.39, 2.42, 3.46], [1.04, 4.84, 3.85], [5.06, 3.24, 1.79], [1.53, 9.18, 0.57], [0.91, 8.26, 8.37], [0.41, 6.06, 10.18], [2.21, 7.38, 4.96], [5.07, 1.02, 6.77], [9.95, 1.3, 7.75], [0.07, 2.87, 2.54], [6.13, 7.04, 9.1], [7.64, 2.25, 6.93], [3.81, 4.57, 4.85], [3.93, 6.42, 7.56], [2.25, 0.77, 6.87], [7.64, 3.29, 2.02], [6.47, 9.43, 8.56], [6.25, 4.52, 6.19], [3.41, 8.92, 6.44]], "Si": [[9.79, 8.53, 8.61], [0.89, 4.13, 7.27]], "Zr": [[8.86, 5.59, 10.28], [5.73, 5.25, 8.09], [7.52, 10.21, 0.21], [6.83, 8.28, 4.87], [8.68, 2.67, 8.7], [2.09, 6.7, 8.85], [4.9, 9.79, 2.54], [9.27, 0.09, 5.82], [1.1, 4.66, 1.24]]}}, "density": {"method": "The volume that VASP's r²SCAN+rVV10 gave after the learned potential's quench.", "known_error": "It was 4% from the measured density (root mean square) in 45 oxide glasses and dense films.", "g_per_cm3": 3.75}, "thermal_conductivity": {"method": "Calculated by the harmonic theory of Allen and Feldman, in r²SCAN+rVV10 without spin, by our plane-wave PAW DFT code. That relaxed the cell's atoms again at its volume, to 0.003 eV/Å, and found its force constants by perturbation theory, at 500 eV and Γ. They were interpolated to 4×4×4 wavevectors, with the long-ranged forces of the Born charges. A mode's diffusivity sums its couplings to the others by the heat flux, and we gave that sum's delta function a Gaussian's standard deviation of 1.5 meV, which is four spacings of the lower half of the modes. The modes have Bose–Einstein statistics, and the structure is frozen at every temperature. Anharmonicity, the long free paths of sound waves, any electrons' heat and a film's interfaces are left out.", "known_error": "It usually reads low, and it failed its check on films. For about 55 bulk oxide glasses at room temperature, it gave a median 0.8 of the measured value, and 0.65 to 1.1 for eight in ten. About a quarter of those were measured as diffusivities, which we multiplied by our own heat capacities. For 19 oxide and nitride films the median was 0.8 too, but that range was 0.5 to 1.6, and it predicted the changes between one laboratory's films no better than assuming none. In–Zn and In–Ga–Zn oxides read 0.45 to 0.75, and no oxide of Hf or Zr could be checked. Other temperatures are nearly unchecked, and the cold values can be much lower still, as Si₃N₄'s was at 100 K.", "at_300_k_w_per_m_k": 1.21, "along_x_y_and_z_at_300_k_w_per_m_k": [1.33, 1.18, 1.12], "by_temperature_w_per_m_k": {"100 K": 0.492, "150 K": 0.753, "200 K": 0.953, "250 K": 1.1, "300 K": 1.21, "400 K": 1.35, "500 K": 1.43, "600 K": 1.48}}, "dielectric_response": {"method": "Perturbation theory in r²SCAN+rVV10 by our DFT code, on a shifted 2×2×2 mesh, with the ions' part from the harmonic modes at Γ. One soft mode can dominate that part in a cell.", "known_error": "These weren't themselves checked against measurements. In 356 oxide cells both constants were a median 2% above those of a method in VASP, whose static constant erred by about 25% against measured oxides. That one was 1.6 to 1.8 times too high for five of nine films with much La or Zr, and only 0.4 to 0.6 of the four highest measured constants, those of Nb₂O₅, SrTa₂O₆, LaLuO₃ and a bismuth borate.", "electronic_dielectric_constant": 3.25, "static_dielectric_constant": 13.5, "mean_born_charges_e": {"Al": 2.84, "O": -2.02, "Si": 3.35, "Zr": 4.71}}, "run_times": ["r²SCAN+rVV10 relaxation, perturbation theory with a field and Allen–Feldman sums in our DFT code (98 atoms): 363 s on 16 vCPUs (AMD EPYC)."]}